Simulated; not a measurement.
{"formula": "Ca2PtAu", "space_group": "Amm2", "property": "Mössbauer parameters", "of": {"nucleus": "197Au"}, "method": {"name": "r²SCAN", "program": "dft", "known_error": "Those of linear gold(I) were 11 to 38% too small, and those of square-planar gold(III) up to 1.9 mm/s off, most of all where the measured one is near zero."}, "notes": ["Spin–orbit coupling is left out, which can move the gradients at and beside Pt and Au. In our tests it moved some heavy elements' by next to nothing, and Bi's in Bi₂Se₃ by over half.", "The line was fitted to shifts from −1.47 to +2.45 mm/s, so one outside that range may be further off."], "caution": "The crystal's structure or ground state is in some doubt; see the notes after the results.", "values": {"sites": {"Au": {"isomer_shift_mm_per_s": null, "quadrupole_splitting_mm_per_s": 1.94, "Vzz_1e21_V_per_m2": 16.8, "asymmetry": 0.73, "Vzz_axis": "along b"}}}, "structure": {"cell": {"a": 4.452, "b": 3.98, "c": 10.793}, "sites": [["Ca", "2a", 0, 0, 0], ["Ca", "2b", 0.5, 0, 0.2815], ["Pt", "2a", 0, 0, 0.7208], ["Au", "2b", 0.5, 0, 0.5628]], "relaxed_in": "r²SCAN", "starting_structure": "a calculated one from the Alexandria database"}, "ground_state": {"method": "r²SCAN", "program": "dft", "energy_above_hull_meV_per_atom": 10, "magnetic_order": "none"}, "notes_on_the_results": {"notes": ["The parameters are for atoms at rest. Velocities are for the γ ray of 77.3 keV. The splitting has the sign of eQVzz, for the ground level's tabulated quadrupole moment Q of +547 mb (Stone, IAEA, INDC(NDS)-0833, 2021).", "At Au the isomer shift comes out as +6.88 mm/s.", "By Löwdin's projections in the DFT code, Au's d orbitals hold 9.70 electrons, and dxy + dx²−y² − (dxz + dyz)/2 − dz² is −0.02, with z along the axis of Vzz. These counts move charge from anions to cations, so they compare only between sites with like neighbours, and to about 0.03 electron. A positive imbalance makes Vzz more positive, but uneven p orbitals, which aren't counted, often outweigh it.", "The isomer shift is against a source in Pt, from the density at the nucleus by a straight line that is fitted to the measured shifts of 12 sites. It misses those by nearly a fifth of their range, so the shift isn't given as a value.", "The remaining notes are on the crystal's structure and ground state.", "The crystal lies 10 meV per atom above another structure of this formula, one from Alexandria in space group P2_1/m."]}, "run_times": {"this_property": ["r²SCAN single point with electric field gradients (4 atoms, 10,584 k-points): 1.8 min on 4 vCPUs (AMD EPYC).", "r²SCAN single point with electric field gradients on a coarser k-mesh as a check (4 atoms, 4,200 k-points): 68 s on 4 vCPUs (Intel Xeon).", "r²SCAN single point (4 atoms, 2,160 k-points): 54 s on 4 vCPUs (AMD EPYC).", "Together these used 15 vCPU-minutes."]}}